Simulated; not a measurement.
{"formula": "EuThAs2", "space_group": "R-3m", "property": "band gap", "method": {"name": "HSE06, without phonons or spin–orbit coupling", "program": "dft", "known_error": "In our tests HSE06 closed several narrow gaps, of up to 0.3 eV, and an optical one of 0.75 eV. A zero can also be false where the real crystal has a lower symmetry."}, "notes": ["The run keeps the crystal's symmetry, so it could miss a gap that needs orbitals or charges to order.", "The remaining notes are on the crystal's structure and ground state.", "r²SCAN can make the volume of a compound of divalent Eu 5% too small."], "caution": "The crystal's structure or ground state is in some doubt; see the notes after the results.", "values": {"band_gap_eV": 0.0}, "structure": {"cell": {"a": 4.284, "c": 20.948}, "sites": [["Eu", "3a", 0, 0, 0], ["Th", "3b", 0, 0, 0.5], ["As", "6c", 0, 0, 0.2468]], "relaxed_in": "r²SCAN+rVV10", "starting_structure": "a calculated one from the Alexandria database"}, "ground_state": {"method": "r²SCAN+rVV10", "program": "dft", "energy_above_hull_meV_per_atom": 0, "band_gap_eV": 0.0, "band_gap_with_spin_orbit_eV": 0.0, "magnetic_order": "antiferromagnetic", "kind_of_order_is_decided_in_this_method": false}, "notes_on_the_results": {"notes": ["The remaining notes are on the crystal's structure and ground state.", "The magnetic order is undecided, since the lowest states are too close to rank with confidence.", "r²SCAN puts europium's filled 4f states too high, which often closes a gap. In that functional the crystal's electrons nearly fill whole bands, so the real one may well be a semiconductor.", "Spin–orbit coupling takes the ground state's density of states at the Fermi level from 0.66 to 1.19 per eV per atom. So large a change may come from a sharp peak, and is then unreliable.", "r²SCAN+rVV10 can choose the wrong magnetic order in a metal."]}, "run_times": {"this_property": ["HSE06 single point with band energies (8 atoms, 100 k-points, bands at 7 k-points, spin-polarised): 1.9 min on 16 vCPUs (Intel Xeon).", "HSE06 single point with band energies (8 atoms, 100 k-points, bands at 7 k-points, spin-polarised): 36 s on 32 vCPUs (AMD EPYC).", "PBEsol+U single point, 2 runs (8 atoms, 16 k-points, spin-polarised): 10 s each on 4 vCPUs (Intel Xeon).", "PBEsol+U search for the lowest filling of the orbitals (8 atoms, 16 k-points, spin-polarised, light settings): 15 s on 4 vCPUs (Intel Xeon).", "Together these used 53 vCPU-minutes."]}}